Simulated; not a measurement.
{"formula": "Hf5TaFe4", "space_group": "P4/mmm", "property": "magnetic ground state among collinear orders", "method": {"name": "r²SCAN", "program": "dft", "known_error": "On metals of V to Ni other than oxides and halides in our tests, it told rightly whether a magnet has a net moment or is an antiferromagnet in 82 of 96, made strong magnets' net moments 14% too large on average, and gave moments to 13 of 22 that have no magnetic order. Its competing phases and elements may have used any of our builds. Put on one zero, their energies agreed within 0.13 meV per atom in nine of ten, but about one magnetic run in fifty ended in another state."}, "notes": ["The moments are spins alone, and a site's is that within a sphere whose radius is about 0.4 of its atom's shortest bond.", "A label such as Hf3 counts that element's sites, in the structure's order.", "The values with spin–orbit coupling rest on a further run, with no atom moved and the spins started along c. All the others leave it out.", "r²SCAN puts the magnetic metals Cr, Fe and Co too low in energy beside many of their compounds, so one that has been made can seem unstable, most of all where that element is among its competing phases.", "Plain r²SCAN's moments in the antiferromagnetic metals that we tested were about right where the measured ones are large, but 1 to 2 μB too high where those are about 2 μB or less. Plain r²SCAN also gives moments, small or large, to many metals that have no magnetic order."], "caution": "Some of these results are doubtful; see the notes after them.", "values": {"magnetic_order": "antiferromagnetic", "kind_of_order_is_decided_in_this_method": true, "net_moment_μB_per_formula_unit": 0.0, "site_moments_μB": {"Hf3": [0.14, -0.14], "Ta": [0.04, -0.04], "Fe1": [1.07, -1.07], "Fe2": [1.15, -1.15]}, "with_spin_orbit": {"sizes_of_spin_moments_μB": {"Fe": {"from": 0.95, "to": 1.13}}}, "without_it_on_the_same_k_points": {"sizes_of_spin_moments_μB": {"Fe": {"from": 0.98, "to": 1.12}}}, "list_of_orders": [{"order": "the ground state's order (spins opposed in all of the Fe1–Fe1 pairs at 3.10 Å, all of the Fe1–Fe2 pairs at 3.13 Å, none of the Fe1–Fe1 pairs at 3.14 Å and none of the Fe2–Fe2 pairs at 7.16 Å)", "energy_meV_per_magnetic_atom": -4.4}, {"order": "spins opposed in all of the Fe1–Fe2 pairs at 3.13 Å, none of the Fe1–Fe1 pairs at 3.14 Å and none of the Fe2–Fe2 pairs at 7.16 Å (1.0 μB on only 3/4 of the Fe)", "energy_meV_per_magnetic_atom": -0.6}, {"order": "parallel spins on Fe2 with Fe1 opposed (0.3 to 1.1 μB on Fe)", "energy_meV_per_magnetic_atom": 0}]}, "structure": {"cell": {"a": 3.156, "c": 16.457}, "sites": [["Hf", "1a", 0, 0, 0], ["Hf", "2g", 0, 0, 0.1886], ["Hf", "2g", 0, 0, 0.3771], ["Ta", "1d", 0.5, 0.5, 0.5], ["Fe", "2h", 0.5, 0.5, 0.0948], ["Fe", "2h", 0.5, 0.5, 0.2847]], "relaxed_in": "r²SCAN", "starting_structure": "a calculated one from the Alexandria database"}, "ground_state": {"method": "r²SCAN", "program": "dft", "energy_above_hull_meV_per_atom": 84}, "notes_on_the_results": {"notes": ["By their coarse meshes of k-points, the list's energies can be several meV off.", "Spins are opposed in all of the Fe1–Fe1 pairs at 3.12 Å and in all of the Fe1–Fe2 pairs at 3.13 Å.", "This is the lowest state found from 34 collinear starts. The list's distances and energies, per Fe, are from rougher runs with fewer k-points, on the structure relaxed from parallel spins. With the two compared states relaxed and with the full k-points, this state lies 7.5 meV per Fe below the state that parallel spins led to. The list leaves out further states, from +1.9 up."]}}